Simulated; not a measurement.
{"formula": "NdPO4", "space_group": "P6_222", "property": "large polarons", "method": {"name": "r²SCAN, by Fröhlich's model and Feynman's solution of it, from the band masses, the Born charges and the vibrations at Γ", "program": "our DFT code", "known_error": "In our tests on six simple semiconductors and halides, the electrons' coupling lay within 20% of the value that follows from measurements in five (listed by Devreese, arXiv:cond-mat/0004497) and was half of it in CuCl (whose measured phonon we took from memory), and holes, edges of d or f bands and compounds of Pb, Bi or Po weren't tested; none of those tests used our PAW files with 4f in the core."}, "notes": ["With 4f held in the core, the band edges are those of the other electrons, and the real crystal may have a 4f level between them.", "Masses are in electron masses, at the polar phonons' energy from each band edge, and α is the Fröhlich coupling. The model leaves out short-range forces, which can trap a carrier whatever its α.", "The remaining notes are on the crystal's structure and ground state.", "A real form can lie above another if it is made at high pressure or temperature. DFT can also misrank two forms, as r²SCAN puts rutile above anatase, and hcp Co above bcc.", "Nd is calculated as trivalent, with its 4f electrons held in the core, so their moment and levels are left out. Its PAW file is pslibrary's, regenerated with an added f projector that was set by agreement with VASP.", "The gap in r²SCAN is usually too narrow, but the 4f levels that are left out, above all Pr's and Tb's, can really lie inside a wide gap, and make the real one narrower still."], "caution": "Some of these results are doubtful; see the notes after them.", "values": {"electron_frohlich_coupling": 3.31, "electron_polaron_binding_meV": 206, "electron_polaron_mass_m_e": 1.7, "hole_frohlich_coupling": 7.16, "hole_polaron_binding_meV": null, "hole_polaron_mass_m_e": null, "mean_longitudinal_polar_phonon_meV": 59}, "structure": {"cell": {"a": 7.13, "c": 6.357}, "sites": [["Nd", "3c", 0.5, 0, 0], ["P", "3d", 0.5, 0, 0.5], ["O", "12k", 0.137, 0.4464, 0.3152]], "relaxed_in": "r²SCAN", "starting_structure": "a calculated one from the Materials Project"}, "ground_state": {"method": "r²SCAN", "program": "our DFT code", "energy_above_hull_meV_per_atom": 35, "magnetic_order_without_4f_moments": "none"}, "notes_on_the_results": {"notes": ["ε∞ is 2.77 and ε₀ is 7.72, and 1/ε∞ − 1/ε₀, as a mean over directions, is 0.231. The longitudinal polar modes that screen most lie between 40 and 141 meV. One mean stands for them only roughly.", "Electrons, at Γ: the conductivity mass is 0.82, and α uses ⟨√m⟩² = 0.82. Summed over the polar modes, α is 3.31, and with a mean phonon of 59 meV the length √(ħ/2mω) is 8.8 Å. The polaron is bound by 206 meV, and its mass is 1.7.", "Holes, at Γ: the conductivity mass is 3.6, and α uses ⟨√m⟩² = 3.8. Summed over the polar modes, α is 7.16, and with a mean phonon of 59 meV the length √(ħ/2mω) is 4.1 Å. The polaron is bound by 495 meV, and its mass is 88. The polaron's binding and mass count as no value, since so strongly coupled a carrier may well trap itself and hop, which a large polaron's model doesn't describe.", "The remaining notes are on the crystal's structure and ground state.", "The crystal lies 35 meV per atom above another structure of this formula, a measured one (COD 9001650) in space group P2_1/c."]}, "run_times": {"this_property": ["Our DFT code, r²SCAN DFPT Γ-point phonons, permittivity and Born charges with their ground state (18 atoms, 4×4×4 k-mesh): 3.4 min on 16 vCPUs (AMD EPYC).", "Our DFT code, r²SCAN single point with band energies (18 atoms, 4×4×4 k-mesh, bands at 42 k-points): 8 s on 16 vCPUs (AMD EPYC).", "Together these used 57 vCPU-minutes."]}}